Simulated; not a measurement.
{"series": "ZrO2 with 2 La on cation sites and 1 anion vacancy, in a cell of 32 formula units, stress-free", "what_changes": "the dopants' arrangement", "about": "These values are gathered from the members' own records, and the series may have further members that aren't given here. A pair of members is compared in the methods that have both. The methods disagree on it if two put it in opposite orders, each by more than any stated margin, and it's otherwise too close to tell if one is within that margin. Signs are counted likewise. A percentage is null where the mean size is within the margin. Agreement between methods doesn't show that they're right.", "quantities": [{"quantity": "the monoclinic (P2₁/c) phase's energy over the polar phase's, in meV per formula unit", "methods_and_checks": ["DFT, from structures that the learned potential PET-MAD proposed. Each semilocal functional has its own relaxations, and any other method is a single point on those of r²SCAN+rVV10. The nearest checks against measurements follow, for r²SCAN+rVV10. The tetragonal phase's energy over the monoclinic's at 0 K, against the heats of that change in hot HfO2 and ZrO2: 28% too high on 2 values (mark 30%); the change is 98% off. This missed our marks. Whether the dopants with which one lab found a high remanent polarisation (Y, La, Sr, Ba, Nd, Sm and Er) favour polar over monoclinic HfO2, at 6.25%, more than those with a low one (Al, Ga, In, Mg, Co and Ni): 42 of 42 pairs go the right way. This met our marks. The order within either group wasn't tested. Which way HfO2's phases move with more Y, Sr, Ba, Mg or Ce, against experiment: 5 of 6 go the right way. This met our marks. The wrong one is Mg's."], "members": [{"member": "in quasi-random arrangement 1", "r²SCAN+rVV10": -9.7, "r²SCAN": -23.6, "PBEsol": -26.5, "LDA": -13.7, "HSE06": -33.6}, {"member": "in quasi-random arrangement 2", "note": "The polar phase isn't kept in LDA. Its own record lists a doubt. The cell that is listed as the polar phase is strongly distorted, and lies 26% of the way to the tetragonal phase.", "r²SCAN": -24.0, "PBEsol": -27.3, "HSE06": -32.3}, {"member": "in quasi-random arrangement 3", "r²SCAN+rVV10": -12.1, "r²SCAN": -26.0, "PBEsol": -27.6, "LDA": -13.3, "HSE06": -34.2}, {"member": "filling adjacent cation planes in turn, normal to the polar phase's b axis", "r²SCAN+rVV10": -13.9, "r²SCAN": -27.5, "PBEsol": -30.1, "LDA": -17.5, "HSE06": -36.8}, {"member": "filling adjacent cation planes in turn, normal to the polar phase's c axis", "r²SCAN+rVV10": -6.0, "r²SCAN": -21.9, "PBEsol": -24.7, "LDA": -11.1, "HSE06": -33.9}]}, {"quantity": "the tetragonal (P4₂/nmc) phase's energy over the polar phase's, in meV per formula unit", "methods_and_checks": ["DFT, from structures that the learned potential PET-MAD proposed. Each semilocal functional has its own relaxations, and any other method is a single point on those of r²SCAN+rVV10. The nearest checks against measurements follow, for r²SCAN+rVV10. The tetragonal phase's energy over the monoclinic's at 0 K, against the heats of that change in hot HfO2 and ZrO2: 28% too high on 2 values (mark 30%); the change is 98% off. This missed our marks. Whether the dopants with which one lab found a high remanent polarisation (Y, La, Sr, Ba, Nd, Sm and Er) favour polar over monoclinic HfO2, at 6.25%, more than those with a low one (Al, Ga, In, Mg, Co and Ni): 42 of 42 pairs go the right way. This met our marks. The order within either group wasn't tested. Which way HfO2's phases move with more Y, Sr, Ba, Mg or Ce, against experiment: 5 of 6 go the right way. This met our marks. The wrong one is Mg's."], "members": [{"member": "in quasi-random arrangement 1", "r²SCAN+rVV10": 0.3, "r²SCAN": 4.1, "PBEsol": -0.4, "LDA": -16.0, "HSE06": 4.1}, {"member": "in quasi-random arrangement 2", "note": "The polar phase isn't kept in LDA. Its own record lists a doubt. The cell that is listed as the polar phase is strongly distorted, and lies 26% of the way to the tetragonal phase.", "r²SCAN": 3.9, "PBEsol": -3.2, "HSE06": 6.2}, {"member": "in quasi-random arrangement 3", "r²SCAN+rVV10": -7.8, "r²SCAN": -3.0, "PBEsol": -6.3, "LDA": -21.2, "HSE06": -0.8}, {"member": "filling adjacent cation planes in turn, normal to the polar phase's b axis", "r²SCAN+rVV10": 8.2, "r²SCAN": 12.3, "PBEsol": 5.2, "LDA": -12.5, "HSE06": 11.5}, {"member": "filling adjacent cation planes in turn, normal to the polar phase's c axis", "r²SCAN+rVV10": -1.7, "r²SCAN": 2.9, "PBEsol": -3.8, "LDA": -21.6, "HSE06": 1.7}]}, {"quantity": "the polar phase's gap, in eV", "methods_and_checks": ["DFT, from structures that the learned potential PET-MAD proposed. Each semilocal functional has its own relaxations, and any other method is a single point on those of r²SCAN+rVV10. The gap counts a defect's level. The nearest checks against measurements follow. The HSE06 gap, against a film of Hf0.5Zr0.5O2: 6% too high on 1 value (mark 10%). This met our marks."], "members": [{"member": "in quasi-random arrangement 1", "r²SCAN+rVV10": 3.84, "r²SCAN": 3.88, "PBEsol": 3.4, "LDA": 3.38, "HSE06": 4.91}, {"member": "in quasi-random arrangement 2", "note": "The polar phase isn't kept in LDA. Its own record lists a doubt. The cell that is listed as the polar phase is strongly distorted, and lies 26% of the way to the tetragonal phase.", "r²SCAN+rVV10": 4.28, "r²SCAN": 4.31, "PBEsol": 3.78, "HSE06": 5.42}, {"member": "in quasi-random arrangement 3", "r²SCAN+rVV10": 4.05, "r²SCAN": 4.07, "PBEsol": 3.58, "LDA": 3.6, "HSE06": 5.16}, {"member": "filling adjacent cation planes in turn, normal to the polar phase's b axis", "r²SCAN+rVV10": 3.86, "r²SCAN": 3.92, "PBEsol": 3.42, "LDA": 3.39, "HSE06": 4.94}, {"member": "filling adjacent cation planes in turn, normal to the polar phase's c axis", "r²SCAN+rVV10": 3.93, "r²SCAN": 4.0, "PBEsol": 3.51, "LDA": 3.48, "HSE06": 5.03}], "agreement": {"margin": 0.03, "all methods": {"on_each_member's_sign": {"agree": 5, "disagree": 0}, "on_each_pair's_order": {"agree": 9, "disagree": 0, "too_close_to_tell": 1}}, "r²SCAN against r²SCAN+rVV10": {"on_each_member's_sign": {"agree": 5, "disagree": 0}, "on_each_pair's_order": {"agree": 9, "disagree": 0, "too_close_to_tell": 1}, "mean_difference": 0.044, "mean_absolute_difference_as_percent_of_the_mean_size": 1.1, "mean_absolute_difference_in_changes_between_members_as_percent_of_their_mean_size": 12.1}, "PBEsol against r²SCAN+rVV10": {"on_each_member's_sign": {"agree": 5, "disagree": 0}, "on_each_pair's_order": {"agree": 9, "disagree": 0, "too_close_to_tell": 1}, "mean_difference": -0.454, "mean_absolute_difference_as_percent_of_the_mean_size": 11.4, "mean_absolute_difference_in_changes_between_members_as_percent_of_their_mean_size": 17.8}, "HSE06 against r²SCAN+rVV10": {"on_each_member's_sign": {"agree": 5, "disagree": 0}, "on_each_pair's_order": {"agree": 9, "disagree": 0, "too_close_to_tell": 1}, "mean_difference": 1.1, "mean_absolute_difference_as_percent_of_the_mean_size": 27.6, "mean_absolute_difference_in_changes_between_members_as_percent_of_their_mean_size": 15.9}, "LDA against r²SCAN+rVV10": {"on_each_member's_sign": {"agree": 4, "disagree": 0}, "on_each_pair's_order": {"agree": 5, "disagree": 0, "too_close_to_tell": 1}, "mean_difference": -0.457, "mean_absolute_difference_as_percent_of_the_mean_size": 11.7}}}, {"quantity": "the barrier to uniform reversal by the tetragonal structure, in meV per formula unit", "methods_and_checks": ["DFT, from structures that the learned potential PET-MAD proposed. Each semilocal functional has its own relaxations, and any other method is a single point on those of r²SCAN+rVV10. A barrier is its top over the starting state, so it leaves out the larger climb from any lower structure on the way. Barriers have no measured values. The nearest checks against measurements follow, for r²SCAN+rVV10. The steepest slope of a uniform reversal's energy against its polarisation, on the route where it's least, against the coercive fields along c of (111) HfO2 films with Ce, Y or Zr: 7.7 times as large on 5 values (mark 50%). This missed our marks. Films switch by nuclei and moving walls."], "members": [{"member": "in quasi-random arrangement 1", "r²SCAN+rVV10": 47.1, "r²SCAN": 47.7, "PBEsol": 43.0, "LDA": 37.6}, {"member": "in quasi-random arrangement 2", "note": "The polar phase isn't kept in LDA. Its own record lists a doubt. The cell that is listed as the polar phase is strongly distorted, and lies 26% of the way to the tetragonal phase. The free path reaches the same state as the route by the tetragonal structure over a lower top whose rows are also in step, so that band's barrier may be only an upper bound. The rest of the free path needn't be uniform, though.", "PBEsol": 15.5, "HSE06": 16.5}, {"member": "in quasi-random arrangement 3", "r²SCAN+rVV10": 14.9, "r²SCAN": 15.9, "PBEsol": 13.7, "LDA": 9.1, "HSE06": 16.2}, {"member": "filling adjacent cation planes in turn, normal to the polar phase's b axis", "r²SCAN+rVV10": 41.9, "r²SCAN": 40.0, "PBEsol": 37.3, "LDA": 36.5, "HSE06": 37.9}, {"member": "filling adjacent cation planes in turn, normal to the polar phase's c axis", "r²SCAN+rVV10": 45.0, "r²SCAN": 41.5, "PBEsol": 41.4, "LDA": 43.1, "HSE06": 38.6}]}, {"quantity": "the barrier to uniform reversal across the cation planes, in meV per formula unit", "methods_and_checks": ["DFT, from structures that the learned potential PET-MAD proposed. Each semilocal functional has its own relaxations, and any other method is a single point on those of r²SCAN+rVV10. A barrier is its top over the starting state, so it leaves out the larger climb from any lower structure on the way. Barriers have no measured values. The nearest checks against measurements follow, for r²SCAN+rVV10. The steepest slope of a uniform reversal's energy against its polarisation, on the route where it's least, against the coercive fields along c of (111) HfO2 films with Ce, Y or Zr: 7.7 times as large on 5 values (mark 50%). This missed our marks. Films switch by nuclei and moving walls."], "members": [{"member": "in quasi-random arrangement 1", "r²SCAN+rVV10": 123.7, "r²SCAN": 134.5, "PBEsol": 126.4, "LDA": 124.5, "HSE06": 152.6}, {"member": "in quasi-random arrangement 2", "note": "The polar phase isn't kept in LDA. Its own record lists a doubt. The cell that is listed as the polar phase is strongly distorted, and lies 26% of the way to the tetragonal phase.", "r²SCAN": 168.1, "PBEsol": 157.7, "HSE06": 186.3}, {"member": "in quasi-random arrangement 3", "r²SCAN+rVV10": 131.2, "r²SCAN": 139.1, "PBEsol": 133.3, "LDA": 137.8, "HSE06": 155.8}, {"member": "filling adjacent cation planes in turn, normal to the polar phase's b axis", "r²SCAN+rVV10": 131.5, "r²SCAN": 143.1, "PBEsol": 134.6, "LDA": 132.3, "HSE06": 162.6}, {"member": "filling adjacent cation planes in turn, normal to the polar phase's c axis", "r²SCAN+rVV10": 109.8, "r²SCAN": 120.1, "PBEsol": 113.9, "LDA": 112.7, "HSE06": 138.1}]}, {"quantity": "the barrier on the lowest free path found, in meV per formula unit", "methods_and_checks": ["DFT, from structures that the learned potential PET-MAD proposed. Each semilocal functional has its own relaxations, and any other method is a single point on those of r²SCAN+rVV10. A barrier is its top over the starting state, so it leaves out the larger climb from any lower structure on the way. On a free path the rows of atoms needn't reverse in step, so its barrier depends on the cell's size. The main method is r²SCAN+rVV10. The other methods have only the saddle that is highest in the main one. Barriers have no measured values. The nearest checks against measurements follow, for r²SCAN+rVV10. The steepest slope of a uniform reversal's energy against its polarisation, on the route where it's least, against the coercive fields along c of (111) HfO2 films with Ce, Y or Zr: 7.7 times as large on 5 values (mark 50%). This missed our marks. Films switch by nuclei and moving walls."], "members": [{"member": "in quasi-random arrangement 1", "r²SCAN+rVV10": 30.6, "r²SCAN": 29.1, "PBEsol": 28.1, "LDA": 25.3, "HSE06": 27.3}, {"member": "in quasi-random arrangement 2", "note": "The polar phase isn't kept in LDA. Its rows are in step at its top. Its own record lists a doubt. The cell that is listed as the polar phase is strongly distorted, and lies 26% of the way to the tetragonal phase.", "PBEsol": 9.4, "HSE06": 11.4}, {"member": "in quasi-random arrangement 3", "r²SCAN+rVV10": 10.2, "r²SCAN": 11.3, "PBEsol": 9.3, "LDA": 4.4, "HSE06": 11.5}, {"member": "filling adjacent cation planes in turn, normal to the polar phase's b axis", "r²SCAN+rVV10": 32.8, "r²SCAN": 30.6, "PBEsol": 29.4, "LDA": 28.6, "HSE06": 28.3}, {"member": "filling adjacent cation planes in turn, normal to the polar phase's c axis", "r²SCAN+rVV10": 16.0, "r²SCAN": 14.2, "PBEsol": 16.4, "LDA": 19.1, "HSE06": 12.5}]}, {"quantity": "the polarisation that reverses by the tetragonal structure, in μC/cm²", "methods_and_checks": ["DFT, from structures that the learned potential PET-MAD proposed. Each semilocal functional has its own relaxations, and any other method is a single point on those of r²SCAN+rVV10. The nearest checks against measurements follow, for r²SCAN+rVV10. The polarisation by the tetragonal route, against spontaneous ones inferred from Y-doped HfO2 films: 12% off on 3 values (mark 20%). This met our marks. That polarisation, against √3 times the remanent one of (111) HfO2 films with Ce, Y or Zr: 2.1 times as large on 5 values (mark 20%); the changes are 46% off; 2 of 2 go the right way. This missed our marks. A remanent value counts only the part of a film that is polar and switches."], "members": [{"member": "in quasi-random arrangement 1", "r²SCAN+rVV10": 45.4, "r²SCAN": 43.7, "PBEsol": 46.2, "LDA": 45.3}, {"member": "in quasi-random arrangement 2", "note": "The polar phase isn't kept in LDA. Its own record lists a doubt. The cell that is listed as the polar phase is strongly distorted, and lies 26% of the way to the tetragonal phase.", "r²SCAN": 42.6}, {"member": "in quasi-random arrangement 3", "r²SCAN+rVV10": 41.1, "r²SCAN": 40.1, "PBEsol": 41.9, "LDA": 39.9}, {"member": "filling adjacent cation planes in turn, normal to the polar phase's b axis", "r²SCAN+rVV10": 47.3, "r²SCAN": 45.1, "PBEsol": 47.7, "LDA": 49.0}, {"member": "filling adjacent cation planes in turn, normal to the polar phase's c axis", "r²SCAN+rVV10": 50.9, "r²SCAN": 48.3, "PBEsol": 51.2, "LDA": 53.1}]}, {"quantity": "the polarisation that reverses across the cation planes, in μC/cm²", "methods_and_checks": ["DFT, from structures that the learned potential PET-MAD proposed. Each semilocal functional has its own relaxations, and any other method is a single point on those of r²SCAN+rVV10. The nearest checks against measurements follow, for r²SCAN+rVV10. The polarisation by the tetragonal route, against spontaneous ones inferred from Y-doped HfO2 films: 12% off on 3 values (mark 20%). This met our marks. That polarisation, against √3 times the remanent one of (111) HfO2 films with Ce, Y or Zr: 2.1 times as large on 5 values (mark 20%); the changes are 46% off; 2 of 2 go the right way. This missed our marks. A remanent value counts only the part of a film that is polar and switches."], "members": [{"member": "in quasi-random arrangement 1", "r²SCAN+rVV10": 65.4, "r²SCAN": 66.8, "PBEsol": 65.7, "LDA": 65.7}, {"member": "in quasi-random arrangement 2", "note": "The polar phase isn't kept in LDA. Its own record lists a doubt. The cell that is listed as the polar phase is strongly distorted, and lies 26% of the way to the tetragonal phase.", "r²SCAN": 71.7, "PBEsol": 71.2}, {"member": "in quasi-random arrangement 3", "r²SCAN+rVV10": 69.2, "r²SCAN": 70.3, "PBEsol": 69.3, "LDA": 70.2}, {"member": "filling adjacent cation planes in turn, normal to the polar phase's b axis", "r²SCAN+rVV10": 65.8, "r²SCAN": 67.4, "PBEsol": 66.1, "LDA": 66.1}, {"member": "filling adjacent cation planes in turn, normal to the polar phase's c axis", "r²SCAN+rVV10": 61.0, "r²SCAN": 62.8, "PBEsol": 61.7, "LDA": 61.6}]}]}